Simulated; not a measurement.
{"formula": "CdGa4As4Se", "space_group": "R3m", "property": "Seebeck coefficient against doping and temperature", "of": {"carriers": "electrons"}, "method": {"name": "Boltzmann equation at a constant relaxation time, on HSE06's bands with spin–orbit coupling, as our own script fitted them to its levels and r²SCAN's", "program": "The DFT code and BoltzTraP2 26.3.1", "known_error": "In our tests on 16 doped crystals with gaps under 1 eV in r²SCAN, it missed 66 measured coefficients by 20 μV/K in the median, and nine in ten by under 70. Our checks add no k-points between the lines that a note describes, so a value can occasionally be off by several times what they show, above all where many bands cross near an edge, as in a supercell."}, "notes": ["Each mass is that of one parabolic band with as many electrons and the same conductivity or Seebeck coefficient.", "The values without an axis are for grains of all orientations side by side.", "While one sign of carrier conducts, the coefficient depends on how the relaxation time changes with energy, and not on its length. The second set of values has scattering in proportion to the density of states, which in doped crystals missed measurements by more, nearly always falling short, and sometimes had the wrong sign.", "Doping only moves the Fermi level in the static crystal's bands, which is crude at 10²¹ per cm³. Phonon drag and polarons are left out, and whether the crystal can be so doped or so heated isn't calculated."], "caution": "Some of these results are doubtful; see the notes after them.", "values": {"net_doping_per_cm3": [1e+18, 1e+19, 1e+20, 1e+21], "seebeck_coefficient_microvolt_per_K": {"300 K": [-157, -47, null, null], "600 K": [-242, -94, null, null], "900 K": [-305, -144, null, null]}, "seebeck_coefficient_with_scattering_by_density_of_states_microvolt_per_K": {"300 K": [-111, -17, null, null], "600 K": [-184, -39, null, null], "900 K": [-233, -65, null, null]}, "seebeck_coefficient_by_axis_microvolt_per_K": {"a": {"300 K": [-157, -48, null, null], "600 K": [-243, -96, null, null], "900 K": [-309, -151, null, null]}, "c": {"300 K": [-157, -46, null, null], "600 K": [-240, -87, null, null], "900 K": [-295, -126, null, null]}}, "conductivity_over_relaxation_time_1e18_per_ohm_m_s": {"300 K": [0.39, 3.1, null, null], "600 K": [0.35, 2.9, null, null], "900 K": [0.31, 2.7, null, null]}, "conductivity_over_relaxation_time_by_axis_1e18_per_ohm_m_s": {"a": {"300 K": [0.4, 3.2, null, null], "600 K": [0.37, 3.0, null, null], "900 K": [0.33, 2.8, null, null]}, "c": {"300 K": [0.37, 2.8, null, null], "600 K": [0.33, 2.7, null, null], "900 K": [0.29, 2.3, null, null]}}, "undoped_seebeck_coefficient_microvolt_per_K": {"600 K": -689, "900 K": -474}, "undoped_seebeck_coefficient_with_scattering_by_density_of_states_microvolt_per_K": {"600 K": -874, "900 K": -577}, "undoped_seebeck_coefficient_by_axis_microvolt_per_K": {"a": {"600 K": -622, "900 K": -441}, "c": {"600 K": -858, "900 K": -559}}, "undoped_conductivity_over_relaxation_time_1e18_per_ohm_m_s": {"600 K": 0.0001, "900 K": 0.0058}, "undoped_conductivity_over_relaxation_time_by_axis_1e18_per_ohm_m_s": {"a": {"600 K": 0.00011, "900 K": 0.0062}, "c": {"600 K": 8.9e-05, "900 K": 0.0049}}, "undoped_carriers_of_each_sign_per_cm3": {"600 K": 250000000000000.0, "900 K": 1.6e+16}, "fermi_level_above_the_conduction_band_bottom_eV": {"300 K": [0.04, 0.22, null, null], "600 K": [0.0, 0.2, null, null], "900 K": [-0.07, 0.17, null, null]}, "conductivity_mass_in_electron_masses": {"300 K": [0.072, 0.092, null, null], "600 K": [0.08, 0.097, null, null], "900 K": [0.09, 0.11, null, null]}, "seebeck_mass_in_electron_masses": {"300 K": [0.065, 0.073, null, null], "600 K": [0.069, 0.077, null, null], "900 K": [0.076, 0.089, null, null]}, "highest_power_factor_over_relaxation_time_1e10_W_per_m_K2_s": {"300 K": 1.3, "600 K": 4.9, "900 K": 13}, "doping_at_that_power_factor_per_cm3": {"300 K": 6e+19, "600 K": 6e+19, "900 K": 8e+19}, "seebeck_coefficient_at_that_power_factor_microvolt_per_K": {"300 K": -35, "600 K": -66, "900 K": -102}, "with_a_coefficient_of_at_least_100_microvolt_per_K": {"highest_power_factor_over_relaxation_time_1e10_W_per_m_K2_s": {"300 K": 0.98, "600 K": 2.7}, "doping_at_that_power_factor_per_cm3": {"300 K": 1e+18, "600 K": 4e+18}, "seebeck_coefficient_at_that_power_factor_microvolt_per_K": {"300 K": -137, "600 K": -136}}, "gap_of_these_bands_eV": 1.04}, "structure": {"cell": {"a": 4.042, "c": 50.452}, "sites": [["Cd", "3a", 0, 0, 0], ["Ga", "3a", 0, 0, 0.1964], ["Ga", "3a", 0, 0, 0.4004], ["Ga", "3a", 0, 0, 0.5941], ["Ga", "3a", 0, 0, 0.7984], ["As", "3a", 0, 0, 0.0513], ["As", "3a", 0, 0, 0.2453], ["As", "3a", 0, 0, 0.4493], ["As", "3a", 0, 0, 0.8473], ["Se", "3a", 0, 0, 0.6422]], "relaxed_in": "r²SCAN", "starting_structure": "a calculated one from the Materials Project"}, "ground_state": {"method": "r²SCAN", "program": "dft", "energy_above_hull_meV_per_atom": 24, "magnetic_order": "none"}, "notes_on_the_results": {"notes": ["The bands are r²SCAN's, corrected by a fit to HSE06's own levels at 34 k-points. Near the edges the fit misses a point that is left out of it by about 1 meV, on average.", "The bands have a gap of 1.04 eV, against a gap of 0.64 eV in r²SCAN with spin–orbit coupling.", "The sums count the calculated bands' states within 1.2 eV of the band edges, with BoltzTraP2's limit on the Fermi function's argument (fd._FD_XMAX) set to 60. For the second set, our script finds the mean squared velocity at each energy in bins of 0.005 meV, on up to eight randomly shifted k-meshes.", "BoltzTraP2 interpolated the bands from 754 k-points that symmetry leaves distinct, and misses further points near the edges by about 1 meV. The crystal's lattice planes lie up to 16.8 Å apart, so each k-point near a band edge was put on a line of 16 across the zone, at right angles to those planes. As a check, the sums were repeated with lines of half as many, and with a Fourier series that is smoother from one line to the next, each time with other random shifts. That changes the given tables of Seebeck coefficients and conductivities by 1% or less, with a coefficient's size taken as at least 86 μV/K and at most 500.", "The undoped values hang on the gap, and the coefficient above all on the assumption that electrons and holes have the same relaxation time. At 600 and 900 K they hold only for a perfect crystal, since a real one's defects can outnumber so few carriers. At 300 K so few carriers cross the gap that they aren't given.", "A null Seebeck coefficient at one doping is where the Fermi level would lie over 0.5 eV beyond the gap, which wasn't calculated.", "The highest power factor is sought among the dopings of 10¹⁷ to 10²¹ per cm³ that give the coefficient the carriers' own sign, and leave the Fermi level within 0.5 eV of the gap. At 300, 600 and 900 K it is still rising at one of those limits. At 300 and 600 K its coefficient is under 100 μV/K in size, so the carriers' own conduction of heat would leave a poor thermoelectric.", "The remaining notes are on the crystal's structure and ground state.", "At its size, the gap in r²SCAN is typically 20 to 40% too narrow, by our tests, and can be under half the real one."]}, "run_times": {"this_property": ["r²SCAN+SOC single point with band energies, 11 runs (10 atoms, 100 k-points): from 21 s (bands at 4 k-points) to 5.5 min (bands at 93 k-points) on 16 vCPUs, summing to 28 min.", "r²SCAN+SOC single point with band energies, 3 runs (10 atoms, 100 k-points): from 14 s (bands at 4 k-points) to 18 s (bands at 12 k-points) on 16 vCPUs (AMD EPYC), summing to 47 s.", "Gaussian-process model of a hybrid's correction to the bands, 3 runs: 1 to 2 s each on 4 vCPUs (Intel Xeon), summing to 4 s.", "HSE06+SOC single point with band energies, 2 runs (10 atoms, 16 k-points, light settings): 4.9 min (bands at 12 k-points) and 7.8 min (bands at 18 k-points) on 16 vCPUs (AMD EPYC).", "BoltzTraP2, band interpolation and Boltzmann transport, 3 runs (10 atoms, 26 bands): from 50 s (754 irreducible k-points) to 54 s (390 irreducible k-points) on 4 vCPUs (AMD EPYC), summing to 2.6 min.", "Together these used 11 vCPU-hours."]}}